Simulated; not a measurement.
{"formula": "HoMn6Sn6", "space_group": "P6/mmm", "property": "phonon spectrum", "method": {"name": "harmonic phonons by finite displacements in r²SCAN", "program": "Our DFT code for the forces and phonopy 4.13 for the interpolation, with our own scripts for the force constants and sums", "known_error": "In our tests on crystals that r²SCAN makes magnetic metals, the highest optical frequency at Γ, without any longitudinal shift, was typically 4% from the measured one and at worst 19% (12 crystals), but it gave a stable ferromagnet (hcp Co) a large imaginary mode in two programs."}, "notes": ["The force constants are from frozen waves at 6 distinct wavevectors, on a superlattice that is at least 11 Å across.", "The k-mesh stands for a supercell 36 Å across, and not the 48 or more that we aim at in a metal, to keep within our limits on one calculation's memory and time.", "Its magnetic state has less symmetry than its space group, as has any distortion that comes with it, which can split modes, and where it makes two kinds of one named point, the softer is listed.", "The electrons are smeared by 0.15 eV, which weakens any anomaly that comes from the Fermi surface.", "The sums over the modes are given whether or not the crystal survives to each temperature, and leave out anharmonicity, thermal expansion, the electrons' part and the spins' part.", "The sums also lack the part of the 4f electrons that are held in the core.", "The k-points can move a metal's low modes far: in our tests a denser mesh raised one by half in one metal, and made a large imaginary one real in another.", "An instability that the Fermi surface causes between the calculated wavevectors could be missed, as could a weak one to a uniform strain.", "The Debye temperature is that of a Debye spectrum with the same mean frequency, and can lie far from the usual one, which rests on the sound waves.", "The dispersion's lines are in the reciprocal axes of the conventional cell, and run from Γ up to the wave that doubles the primitive cell. A point with * is interpolated, which is least sure for the lowest branches, and can make a real mode imaginary. The moments make some equivalent directions unlike. Each line is only one of those, and its indices don't say which.", "Our tests of these vibrations against measurement had no crystal with a partly filled 4f shell in the core.", "The values leave out spin–orbit coupling.", "The remaining notes are on the crystal's structure and ground state.", "Ho is calculated as trivalent, with its 4f electrons held in the core, so their moment and levels are left out. Its PAW file is pslibrary's, regenerated with an added f projector that was set by agreement with VASP.", "The ground state's values with spin–orbit coupling are our DFT code's without it, plus the changes that VASP finds in r²SCAN, since our DFT code can't add it with our PAW files that hold 4f electrons in the core.", "r²SCAN can give a metal moments that are too large, or that the real one lacks, and can choose the wrong order.", "r²SCAN's large moments on Mn made several metals' volumes over 5% too large in our tests."], "caution": "The crystal's structure or ground state is in some doubt; see the notes after the results.", "structure": {"cell": {"a": 5.64, "c": 9.074}, "sites": [["Ho", "1a", 0, 0, 0], ["Mn", "6i", 0.5, 0, 0.2469], ["Sn", "2c", "1/3", "2/3", 0], ["Sn", "2d", "1/3", "2/3", 0.5], ["Sn", "2e", 0, 0, 0.338]], "relaxed_in": "r²SCAN", "starting_structure": "a calculated one from the Materials Project"}, "values": {"has_imaginary_modes": false, "highest_frequency_cm-1": 252, "optical_frequencies_at_gamma_cm-1": [56, 62, 62, 78, 81, 91, 92, 93, 96, 118, 118, 121, 123, 128, 134, 140, 141, 143, 145, 147, 150, 150, 150, 158, 175, 182, 185, 189, 191, 196, 200, 210, 213, 229, 235, 252], "frequencies_at_zone_boundary_cm-1": {"A": [41, 41, 41, 43, 71, 79, 80, 86, 87, 92, 93, 98, 106, 107, 107, 109, 118, 126, 135, 136, 142, 145, 145, 147, 149, 150, 175, 181, 188, 196, 197, 197, 201, 201, 202, 213, 220, 242, 244], "M": [44, 66, 66, 76, 78, 79, 82, 86, 91, 93, 93, 101, 105, 106, 113, 113, 119, 122, 123, 125, 132, 134, 147, 154, 156, 156, 164, 176, 176, 186, 194, 200, 202, 206, 210, 210, 220, 224, 235], "L": [64, 66, 71, 74, 77, 81, 84, 88, 89, 92, 93, 95, 99, 104, 106, 114, 120, 122, 126, 128, 130, 132, 142, 147, 155, 156, 174, 176, 177, 188, 190, 193, 196, 199, 202, 215, 223, 228, 230]}, "dispersion_cm-1": {"(ζ, 0, 0)": {"ζ = 0": [0, 0, 0, 56, 62, 62, 78, 81, 91, 92, 93, 96, 118, 119, 121, 123, 128, 134, 140, 141, 143, 145, 147, 150, 150, 150, 158, 175, 182, 185, 189, 191, 196, 200, 210, 213, 229, 235, 252], "ζ = 1/4*": [36, 41, 59, 60, 64, 73, 84, 85, 87, 89, 96, 98, 101, 109, 120, 124, 124, 128, 133, 135, 135, 139, 146, 148, 152, 154, 161, 179, 184, 189, 191, 193, 195, 196, 208, 212, 224, 231, 244], "ζ = 1/2": [44, 64, 67, 77, 80, 82, 85, 86, 88, 94, 95, 98, 103, 107, 109, 110, 117, 120, 125, 130, 132, 137, 142, 151, 154, 156, 163, 172, 179, 185, 195, 197, 202, 203, 207, 212, 216, 224, 232]}, "(ζ, ζ, 0)": {"ζ = 0": [0, 0, 0, 56, 62, 62, 78, 81, 91, 92, 93, 96, 118, 119, 121, 123, 128, 134, 140, 141, 143, 145, 147, 150, 150, 150, 158, 175, 182, 185, 189, 191, 196, 200, 210, 213, 229, 235, 252], "ζ = 1/3*": [44, 67, 69, 69, 81, 85, 88, 89, 91, 94, 94, 95, 96, 100, 117, 118, 121, 122, 126, 131, 134, 135, 145, 147, 149, 154, 163, 168, 176, 182, 199, 200, 206, 209, 210, 213, 215, 222, 223], "ζ = 1/2": [44, 64, 67, 77, 80, 82, 85, 86, 88, 94, 95, 98, 103, 107, 109, 110, 117, 120, 125, 130, 132, 137, 142, 151, 154, 156, 163, 172, 179, 185, 195, 197, 202, 203, 207, 212, 216, 224, 232]}, "(0, 0, ζ)": {"ζ = 0": [0, 0, 0, 56, 62, 62, 78, 81, 91, 92, 93, 96, 118, 119, 121, 123, 128, 134, 140, 141, 143, 145, 147, 150, 150, 150, 158, 175, 182, 185, 189, 191, 196, 200, 210, 213, 229, 235, 252], "ζ = 1/4*": [22, 22, 42, 55, 56, 67, 78, 80, 91, 92, 95, 99, 113, 114, 119, 120, 122, 125, 129, 142, 143, 145, 146, 147, 149, 150, 169, 179, 186, 189, 191, 195, 199, 201, 207, 210, 229, 235, 250], "ζ = 1/2": [41, 41, 41, 43, 71, 79, 80, 86, 87, 92, 93, 98, 106, 107, 107, 109, 118, 126, 135, 136, 142, 145, 145, 147, 149, 150, 175, 181, 188, 196, 197, 197, 201, 201, 202, 213, 220, 242, 244]}}, "density_of_states": {"bin_width_cm-1": 20, "percent_of_modes": [0, 1, 4, 10, 17, 11, 14, 11, 6, 12, 8, 6, 1]}, "mean_frequency_cm-1": 137, "mean_frequency_by_element_cm-1": {"Ho": 89, "Mn": 169, "Sn": 113}, "debye_temperature_of_the_mean_frequency_K": 263, "widest_gap_cm-1": 0, "zero_point_energy_meV_per_atom": 25.5, "vibrational_free_energy_meV_per_atom": {"50 K": 25, "100 K": 20, "200 K": -3, "298 K": -37, "600 K": -185, "1000 K": -441}, "vibrational_entropy_J_per_K_mol_atoms": {"50 K": 4.5, "100 K": 14.1, "200 K": 28.5, "298 K": 37.9, "600 K": 54.9, "1000 K": 67.6}, "isochoric_heat_capacity_J_per_K_mol_atoms": {"50 K": 9.3, "100 K": 18.0, "200 K": 22.8, "298 K": 23.9, "600 K": 24.7, "1000 K": 24.9}, "isochoric_specific_heat_at_298_K_J_per_g_K": 0.258, "mean_on_site_force_constant_N_per_m": {"Ho": 88, "Mn": 99, "Sn": 103}, "rms_displacement_along_one_axis_at_298_K_Å": {"Ho": 0.093, "Mn": 0.085, "Sn": 0.087}, "rms_displacement_along_one_axis_at_0_K_Å": {"Ho": 0.037, "Mn": 0.045, "Sn": 0.038}, "rms_displacement_by_axis_at_298_K_Å": {"Ho": {"c": 0.102, "perpendicular to c": 0.089}, "Mn": {"c": 0.083, "perpendicular to c": 0.087}, "Sn": {"c": 0.077, "perpendicular to c": 0.092}}}, "ground_state": {"method": "r²SCAN", "program": "our DFT code", "energy_above_hull_meV_per_atom": 2, "magnetic_order_without_4f_moments": "antiferromagnetic", "kind_of_order_is_decided_in_this_method": false}, "notes_on_the_results": {"notes": ["The zone's boundary is listed only where a wave doubles the cell. The softest mode there has 43% of its kinetic energy on Ho, 43% on Sn and 15% on Mn, and moves the atoms mostly perpendicular to c. Ho moves furthest.", "The spectrum has no gap wider than 6 cm⁻¹.", "The forces are those of its calculated antiferromagnetic order at 0 K.", "The remaining notes are on the crystal's structure and ground state.", "The magnetic order is undecided, since the lowest states are too close to rank with confidence.", "In its magnetic order, a distortion strains the crystal by up to 0.5% and shifts atoms by up to 0.03 Å, which is averaged out in the structure that is given."]}, "run_times": {"this_property": ["Our DFT code, r²SCAN single point, 108 runs (spin-polarised): from 79 s (26 atoms, 96 k-points) to 9.5 min (52 atoms, 48 k-points) on 16 vCPUs, summing to 8.2 h.", "phonopy, phonon spectrum and thermal properties from given force constants (13 atoms): 2 s on 4 vCPUs (AMD EPYC).", "phonopy, phonon density of states from given force constants (13 atoms): 1 s on 4 vCPUs (AMD EPYC).", "phonopy, phonon dispersion from given force constants (13 atoms): 2 s on 4 vCPUs (Intel Xeon).", "Together these used 131 vCPU-hours."]}}